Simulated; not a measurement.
{"material": "amorphous SiO₂/largely crystalline HfO₂ with an oxide layer of 50% Ba and 50% Sc", "family": "dipole layers between amorphous silica and largely crystalline hafnia", "design": {"dopant": "Sc", "codopant": "Ba", "share": 50}, "added_cations_1e14_per_cm2": {"Ba": 3.63, "Sc": 3.63}, "method": "Learned potentials made this structure. NEP89 quenched the two films, and PET-MAD relaxed them, and then, with every mass set to 25 u, melted the middle of the stack at 5000 K, held it at 3200 K for 4.5 ps, cooled it to 1400 K in 9 ps and then to 100 K, and relaxed it. r²SCAN at 500 eV (PAW, Γ point, dipole correction) then relaxed it for up to 12 steps, towards 0.12 eV/Å. Atoms tagged 0 stayed where the potentials put them, and those tagged 2 moved as one body. The undoped stacks' and crystalline oxides' values were calculated beforehand in the DFT code, with the same PAW files. A threshold shift is the vacuum step of a blank, which is the same stack with a layer of HfO₂, less this stack's.", "check_against_measurements": "This method missed its check: for six elements, differences between mean shifts were 0.32 V off, where 0.25 was allowed and predicting no change gives 0.44. That supports a large change's direction, and not its size. The other quantities are unchecked. No measured shift was compared for Ba. Measured with Sc alone, in other stacks: −0.05 V for a whole film of its oxide, with fixed charge taken out (Adachi et al., ECS Transactions 11(4), 157, 2007).", "limits": "There is no silicon channel, gate metal or fixed charge, and the layer was put at the interface by hand. The potentials have no explicit long-range electrostatics. PET-MAD's energies favour large dipoles more than r²SCAN's do, so it probably exaggerates differences between layers. The slab's free faces can set its gap. The melt's height is fixed by an assumed volume for each oxide, which the added thickness mostly repeats.", "note": "This is one small glass. Its step scatters from glass to glass by 0.6 to 1.2 V, depending on the layer, so only the mean of many is a prediction. A state's shares are as the DFT code divides it among the atoms, and another division would give other shares.", "zero_of_the_shifts": "The blank only adds HfO₂ to HfO₂, which should shift nothing, yet its vacuum step lies 0.26 ± 0.05 V from that of the stack with no layer, for an unknown cause. So the zero of these shifts is unsure by about that much, and those from the blank were mostly more negative than the measured ones.", "threshold_shift_of_all_cells_V": {"mean": -0.88, "standard_error": 0.081, "cells": 128, "mean_from_the_stack_with_no_layer": -0.615}, "r2SCAN": {"vacuum_step_hafnia_less_silica_eV": -1.348, "slab_gap_eV": 4.1, "highest_filled_state_shares": {"O": 0.93, "Si": 0.0, "Hf": 0.04, "Ba": 0.01, "Sc": 0.01}, "lowest_empty_state_shares": {"O": 0.5, "Si": 0.03, "Hf": 0.12, "Ba": 0.32, "Sc": 0.04}, "threshold_shift_V": -0.275, "largest_force_left_eV_per_angstrom": 0.093, "dopants": {"Ba": {"effective_coordination_number": 5.34, "oxygen_bond_angstrom": 2.69, "share_of_its_oxygens_on_Si": 0.4, "share_of_its_oxygens_on_Hf": 0.55}, "Sc": {"effective_coordination_number": 4.41, "oxygen_bond_angstrom": 2.048, "share_of_its_oxygens_on_Si": 0.59, "share_of_its_oxygens_on_Hf": 0.35}}, "Si_O_Si_bridges": 42, "oxygens_on_one_Si": 12, "O_O_bonds": 0}, "structure_from_the_learned_potentials": {"cell_angstrom": [10.5, 10.5, 29.0], "elements": "O Si O Si O O O Si Si Si Si O O O O O O O Si O O O O O O O O Si Si O O O Si Si Si Si O O O O O Si O Si Si O O Si O O O Si Si Si O O Si O O O O O O O O O O Si Si O O Si O O O O Hf O Hf O Hf O O O O O O O Hf O O O O Hf O Hf Hf Hf Hf Hf O O O O O O O O Hf Hf O O O O O O O O Hf Hf O O Hf O Hf O O Hf O Hf O Hf O O Hf O Hf O Hf Hf O Hf O O O O Ba O Ba Sc O Sc O O O O O O Sc Ba Sc Ba", "tags": "111000110111011110001100110111010010110011110001111000000001000001000001122112111111121221121221221122221211112111222112122222222112112122121122111111111111111111", "positions_angstrom": [[8.549, 4.524, 11.7], [5.525, 10.217, 12.66], [7.147, 2.712, 9.976], [8.991, 2.382, 6.315], [5.299, 9.043, 7.214], [9.316, 6.219, 5.229], [3.909, 5.031, 15.647], [8.501, 0.331, 11.587], [4.609, 7.704, 7.797], [2.103, 5.159, 12.323], [7.1, 4.11, 10.835], [2.761, 1.482, 10.607], [9.418, 9.768, 7.576], [1.531, 8.969, 11.648], [7.118, 5.367, 9.76], [6.003, 3.946, 11.941], [4.206, 5.251, 9.617], [3.86, 3.095, 8.102], [1.38, 1.75, 6.674], [6.755, 5.609, 5.222], [8.341, 1.989, 16.522], [4.29, 7.764, 9.478], [10.026, 8.776, 5.228], [5.055, 3.831, 5.963], [6.949, 10.459, 11.95], [8.584, 0.619, 9.987], [8.08, 2.36, 7.669], [4.084, 6.54, 10.604], [9.799, 5.488, 11.264], [10.0, 7.027, 11.828], [10.437, 7.407, 7.427], [8.934, 1.508, 12.592], [5.292, 5.45, 5.895], [2.692, 6.386, 6.246], [1.598, 2.283, 9.736], [8.342, 5.941, 8.855], [4.99, 6.902, 11.918], [9.732, 5.612, 9.653], [0.071, 2.704, 6.587], [8.96, 0.892, 5.61], [1.946, 3.882, 9.565], [2.846, 6.144, 15.084], [0.564, 4.691, 11.927], [0.031, 8.523, 11.312], [9.948, 10.167, 6.078], [8.339, 5.241, 7.414], [8.464, 3.611, 5.396], [7.613, 1.499, 8.992], [9.441, 9.539, 11.967], [2.602, 6.312, 11.278], [4.279, 9.966, 11.682], [4.161, 2.634, 6.58], [5.199, 0.071, 7.729], [8.218, 5.172, 5.795], [0.951, 0.298, 6.076], [2.693, 2.35, 5.908], [10.4, 7.28, 5.796], [2.547, 5.174, 7.339], [3.906, 0.121, 8.707], [10.487, 8.648, 9.708], [8.208, 7.57, 8.696], [5.4, 6.366, 7.262], [3.919, 6.022, 5.212], [6.625, 0.3, 8.437], [1.715, 1.569, 8.237], [0.303, 2.208, 10.657], [4.995, 1.237, 6.603], [9.597, 8.398, 8.426], [3.162, 4.442, 8.667], [3.12, 7.67, 7.14], [1.366, 6.71, 5.394], [5.171, 7.312, 13.504], [3.329, 1.513, 18.168], [1.863, 9.814, 23.784], [1.864, 6.316, 23.788], [0.127, 1.145, 17.919], [4.309, 4.794, 19.643], [1.861, 2.814, 23.784], [6.712, 7.731, 18.975], [0.274, 6.165, 20.062], [4.675, 0.965, 19.642], [2.993, 6.348, 19.793], [8.184, 2.914, 19.205], [5.547, 6.416, 20.14], [8.244, 6.344, 19.486], [4.268, 4.566, 21.775], [6.996, 7.133, 17.063], [9.518, 4.572, 21.773], [3.014, 8.065, 23.36], [5.514, 9.6, 20.172], [0.11, 9.985, 20.002], [9.521, 8.064, 21.775], [1.844, 8.34, 18.741], [3.01, 1.065, 23.357], [6.789, 1.067, 21.971], [3.405, 3.145, 16.874], [0.428, 9.814, 22.255], [5.679, 6.316, 22.259], [3.699, 8.241, 19.743], [9.825, 8.055, 19.487], [9.514, 1.071, 21.772], [1.543, 4.566, 21.97], [9.554, 9.818, 23.723], [9.552, 2.819, 23.724], [6.137, 1.001, 18.265], [9.556, 6.316, 23.73], [8.16, 9.071, 19.122], [5.492, 4.521, 17.98], [1.798, 10.403, 18.24], [9.357, 4.667, 19.589], [6.793, 4.568, 21.969], [9.96, 3.365, 14.572], [0.109, 2.841, 20.152], [4.83, 8.125, 18.116], [4.264, 1.066, 21.774], [7.115, 6.316, 23.788], [4.305, 9.817, 23.732], [2.502, 9.98, 16.498], [6.815, 2.737, 17.529], [8.26, 1.067, 23.356], [3.044, 10.196, 19.825], [4.305, 6.314, 23.728], [8.264, 8.065, 23.359], [1.548, 8.066, 21.968], [3.01, 4.564, 23.358], [7.112, 2.818, 23.786], [6.795, 8.065, 21.97], [5.675, 2.817, 22.258], [7.114, 9.815, 23.785], [9.529, 1.315, 19.617], [5.037, 0.99, 13.549], [5.676, 9.815, 22.259], [2.799, 4.379, 18.316], [10.219, 7.391, 17.711], [0.425, 2.816, 22.255], [7.346, 4.442, 16.116], [8.262, 4.567, 23.358], [1.539, 1.065, 21.968], [10.247, 2.789, 16.44], [0.427, 6.317, 22.259], [5.157, 2.888, 20.142], [5.908, 5.686, 16.302], [4.27, 8.072, 21.777], [4.302, 2.816, 23.727], [10.117, 4.416, 17.671], [1.73, 2.637, 16.078], [1.614, 9.642, 14.22], [1.707, 1.44, 13.238], [7.115, 2.904, 13.97], [3.413, 1.959, 12.459], [3.755, 7.379, 14.395], [3.008, 9.966, 10.254], [1.884, 5.771, 13.816], [6.147, 6.36, 14.341], [1.853, 6.585, 16.24], [5.226, 2.471, 16.197], [2.994, 3.858, 12.429], [5.681, 8.876, 13.615], [0.136, 2.565, 12.686], [5.081, 10.145, 16.26], [1.554, 6.338, 18.273], [9.38, 6.197, 15.751]]}, "structure_after_r2SCAN": {"cell_angstrom": [10.5, 10.5, 29.0], "elements": "O Si O Si O O O Si Si Si Si O O O O O O O Si O O O O O O O O Si Si O O O Si Si Si Si O O O O O Si O Si Si O O Si O O O Si Si Si O O Si O O O O O O O O O O Si Si O O Si O O O O Hf O Hf O Hf O O O O O O O Hf O O O O Hf O Hf Hf Hf Hf Hf O O O O O O O O Hf Hf O O O O O O O O Hf Hf O O Hf O Hf O O Hf O Hf O Hf O O Hf O Hf O Hf Hf O Hf O O O O Ba O Ba Sc O Sc O O O O O O Sc Ba Sc Ba", "tags": "111000110111011110001100110111010010110011110001111000000001000001000001122112111111121221121221221122221211112111222112122222222112112122121122111111111111111111", "positions_angstrom": [[8.569, 4.53, 11.665], [5.596, 10.36, 12.553], [7.156, 2.709, 9.97], [8.991, 2.382, 6.315], [5.299, 9.043, 7.214], [9.316, 6.219, 5.229], [4.111, 5.343, 15.506], [8.552, 0.378, 11.525], [4.609, 7.704, 7.797], [2.149, 5.168, 12.284], [7.105, 4.119, 10.809], [2.735, 1.527, 10.591], [9.418, 9.768, 7.576], [1.514, 9.004, 11.647], [7.114, 5.37, 9.738], [6.003, 3.99, 11.907], [4.233, 5.247, 9.583], [3.86, 3.095, 8.102], [1.38, 1.75, 6.674], [6.755, 5.609, 5.222], [8.571, 2.33, 16.464], [4.302, 7.773, 9.443], [10.026, 8.776, 5.228], [5.055, 3.831, 5.963], [6.956, 10.618, 11.75], [8.67, 0.656, 9.924], [8.08, 2.36, 7.669], [4.137, 6.547, 10.55], [9.822, 5.494, 11.243], [10.012, 7.032, 11.826], [10.437, 7.407, 7.427], [9.014, 1.493, 12.584], [5.292, 5.45, 5.895], [2.692, 6.386, 6.246], [1.584, 2.313, 9.715], [8.342, 5.941, 8.855], [5.14, 6.962, 11.76], [9.742, 5.623, 9.634], [0.071, 2.704, 6.587], [8.96, 0.892, 5.61], [1.938, 3.908, 9.552], [3.009, 6.371, 14.901], [0.61, 4.729, 11.878], [0.024, 8.532, 11.303], [9.948, 10.167, 6.078], [8.339, 5.241, 7.414], [8.464, 3.611, 5.396], [7.622, 1.498, 8.983], [9.388, 9.519, 11.921], [2.683, 6.334, 11.269], [4.261, 10.15, 11.681], [4.161, 2.634, 6.58], [5.199, 0.071, 7.729], [8.218, 5.172, 5.795], [0.951, 0.298, 6.076], [2.693, 2.35, 5.908], [10.4, 7.28, 5.796], [2.547, 5.174, 7.339], [3.906, 0.121, 8.707], [10.502, 8.634, 9.698], [8.208, 7.57, 8.696], [5.4, 6.366, 7.262], [3.919, 6.022, 5.212], [6.625, 0.3, 8.437], [1.715, 1.569, 8.237], [0.282, 2.249, 10.614], [4.995, 1.237, 6.603], [9.597, 8.398, 8.426], [3.162, 4.442, 8.667], [3.12, 7.67, 7.14], [1.366, 6.71, 5.394], [5.33, 7.452, 13.304], [3.542, 1.875, 17.953], [2.101, 10.222, 23.521], [2.102, 6.724, 23.526], [0.367, 1.539, 17.689], [4.524, 5.19, 19.409], [2.099, 3.222, 23.522], [6.948, 8.154, 18.731], [0.496, 6.564, 19.805], [4.898, 1.342, 19.405], [3.201, 6.729, 19.552], [8.387, 3.344, 19.057], [5.756, 6.835, 19.879], [8.46, 6.756, 19.244], [4.506, 4.974, 21.512], [7.209, 7.512, 16.814], [9.756, 4.98, 21.511], [3.252, 8.473, 23.097], [5.769, 9.972, 19.911], [0.347, 10.405, 19.746], [9.759, 8.472, 21.512], [2.019, 8.714, 18.542], [3.248, 1.472, 23.094], [7.027, 1.475, 21.708], [3.627, 3.508, 16.672], [0.666, 10.222, 21.992], [5.917, 6.724, 21.996], [3.921, 8.607, 19.499], [10.076, 8.458, 19.211], [9.752, 1.479, 21.509], [1.781, 4.974, 21.707], [9.792, 10.226, 23.46], [9.79, 3.226, 23.462], [6.373, 1.351, 18.061], [9.794, 6.724, 23.468], [8.412, 9.478, 18.848], [5.705, 4.892, 17.777], [2.013, 10.786, 18.061], [9.57, 5.074, 19.356], [7.031, 4.975, 21.706], [10.085, 3.535, 14.394], [0.337, 3.234, 19.89], [5.041, 8.512, 17.863], [4.502, 1.474, 21.512], [7.353, 6.724, 23.525], [4.543, 10.225, 23.47], [2.688, 10.34, 16.316], [7.024, 3.114, 17.403], [8.498, 1.474, 23.094], [3.288, 10.552, 19.614], [4.543, 6.721, 23.465], [8.502, 8.473, 23.096], [1.786, 8.473, 21.706], [3.248, 4.972, 23.096], [7.35, 3.226, 23.523], [7.033, 8.472, 21.708], [5.913, 3.225, 21.996], [7.352, 10.222, 23.522], [9.734, 1.721, 19.368], [5.175, 1.105, 13.506], [5.914, 10.223, 21.997], [3.01, 4.744, 18.111], [10.422, 7.774, 17.435], [0.663, 3.224, 21.993], [7.598, 4.788, 15.974], [8.5, 4.974, 23.095], [1.777, 1.473, 21.705], [10.478, 3.141, 16.279], [0.665, 6.725, 21.996], [5.403, 3.275, 19.871], [6.146, 6.023, 16.116], [4.508, 8.479, 21.515], [4.54, 3.223, 23.464], [10.354, 4.821, 17.444], [1.954, 3.079, 15.854], [1.646, 9.577, 14.248], [1.756, 1.396, 13.22], [7.274, 3.083, 13.908], [3.456, 1.939, 12.45], [3.876, 7.544, 14.102], [2.966, 10.035, 10.257], [1.976, 5.82, 13.765], [6.331, 6.534, 14.137], [2.066, 7.002, 16.012], [5.46, 2.825, 16.017], [2.989, 3.836, 12.384], [5.851, 9.0, 13.434], [0.227, 2.568, 12.636], [5.254, 10.515, 16.057], [1.767, 6.694, 18.048], [9.574, 6.522, 15.501]]}, "run_times": ["melt and quench of 2 cells with the learned potential PET-MAD, 64 runs (162 atoms): 1,989 to 7,762 s each on 4 vCPUs (AMD EPYC, Intel Xeon).", "r²SCAN relaxation, 128 runs (162 atoms): 109 to 644 s each on 16 vCPUs (AMD EPYC, Intel Xeon).", "HSE06 single point, 4 runs (162 atoms): 524 to 730 s each on 16 vCPUs (AMD EPYC)."]}